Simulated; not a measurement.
{"material": "amorphous ZrO₂ on 3C-SiC", "family": "amorphous insulators on silicon, germanium and other cubic channels", "design": {"channel": "3C-SiC", "host": "Zr", "guest": "Zr", "share": 0.1, "nitrogen": 0}, "what": "one periodic stack of amorphous ZrO₂ and 3C-SiC(001), with two interfaces", "formula": "Zr26C60O72Si70", "method": "A stack is periodic, with two abrupt interfaces on 3C-SiC(001), and has no native oxide, interlayer, hydrogen or fixed charge. Both of the channel's faces end in Si. The insulator has just enough extra anions to take the electrons of the faces' cut bonds. The insulator was melted and quenched between the faces by the learned potential PET-MAD, with every mass set to 25 u, under restraints that keep the channel whole, its back bonds free of anions, the anions apart and the film unpolarised. Then r²SCAN relaxed it for up to about eight steps at one k-point, with the channel's inner planes held, and lined up the two sides by the potentials at their atoms. The insulator's edges are medians over 6 cells of the glass alone, which PET-MAD quenched and r²SCAN relaxed. They are from PBE0 with 1/ε∞ of exact exchange, in one snapshot of PET-MAD's zero-point and 300 K vibrations. The channel's edges are HSE06's at r²SCAN's lattice, with the valence edge raised as spin–orbit coupling raises r²SCAN's. The code is our DFT code, but for the channel's lattice and spin–orbit shift and the glass's ε∞, which are VASP's.", "check_against_measurements": {"summary": "This method failed its check, against internal photoemission from one group on 12 channels and photoemission from seven groups on silicon. Between channels, a change in the insulator's conduction edge over the channel's valence edge was 0.68 eV off (root mean square), where 0.5 was allowed and predicting no change gives 0.70. A change of insulator was 0.69 eV off for electrons, against 0.64, and 0.87 for holes, against 0.92. Without silica, both were about twice as far off as predicting no change. Against internal photoemission, the conduction edges of insulators other than silica lay 0.5 eV too low on silicon, on average, and 0.5 eV too high on germanium. Barriers for holes were 0.7 eV too high on average, and Al₂O₃'s and HfO₂'s on silicon 0.9 to 2.3 eV too high. Nine of the alloy channels weren't compared, SiGe among them. The channel's gap, which the barrier for electrons subtracts, is unchecked, as are the density, the permittivity and the bonds.", "properties": {}}, "caveats": ["The potential feels no long-range field, and it sets where the ions near the interface end up, and so the interface's dipole. Melting eight pairs again in r²SCAN moved their mean barriers by up to 0.7 eV, and the standard errors leave that out.", "A stack has a gap if r²SCAN gives it over 0.3 eV at its one k-point. The others are averaged in, and the mean is unsound if they are the majority.", "By our own rule, a cell is partly crystallised if its cations' strongest Bragg peak is over half a perfect crystal's. Glassy ones have 0.15 to 0.4 of it, and some lie between.", "The hybrid's gaps of these glasses can miss those of real films by about 2 eV either way. Silica's is 9.9 eV against a measured 8.9 (Afanas'ev and Stesmans, 2000)."], "this_stack": {"electron_barrier_ev": 2.031, "hole_barrier_ev": 1.196, "r2scan_gap_at_one_k_point_ev": 2.655}, "mean_of_all_stacks": {"electron_barrier_ev": 1.965, "hole_barrier_ev": 1.262, "percent_with_a_gap": 100.0}, "partly_crystallised": false, "strongest_bragg_peak_of_the_cations": 0.364, "mean_atom_of_the_channel_faces": {"bonds_to_insulator_anions": 2.05, "bonds_to_insulator_cations": 0.0, "bonds_along_the_face": 0.0, "share_with_under_four_bonds": 0.0}, "largest_force_left_ev_angstrom": 0.128, "quench_ps": 13.8, "structure_from_learned_potential": {"lattice_angstrom": [[8.708, 4.354, 0.0], [-4.354, 8.708, 0.0], [0.0, 0.0, 29.378]], "sites_fractional": [["Si", 0.991, 0.998, 0.4423], ["Si", 0.2755, 0.0915, 0.4392], ["Si", 0.1967, 0.3978, 0.438], ["Si", 0.4796, 0.488, 0.4488], ["Si", 0.4026, 0.8008, 0.442], ["Si", 0.6988, 0.898, 0.4432], ["Si", 0.5649, 0.1875, 0.4516], ["Si", 0.9221, 0.3034, 0.4458], ["Si", 0.8301, 0.62, 0.4474], ["Si", 0.1161, 0.7044, 0.4404], ["C", 0.244, 0.2464, 0.4039], ["C", 0.3458, 0.9461, 0.4054], ["C", 0.4549, 0.6439, 0.41], ["C", 0.5454, 0.3446, 0.4121], ["C", 0.644, 0.0535, 0.4109], ["C", 0.755, 0.7513, 0.407], ["C", 0.8513, 0.4538, 0.4119], ["C", 0.9481, 0.1518, 0.4068], ["C", 0.0507, 0.8512, 0.4059], ["C", 0.1551, 0.5517, 0.4045], ["Si", 0.095, 0.1984, 0.3684], ["Si", 0.1981, 0.899, 0.3687], ["Si", 0.3048, 0.5999, 0.3694], ["Si", 0.3995, 0.298, 0.3702], ["Si", 0.4985, 0.0006, 0.3705], ["Si", 0.604, 0.6969, 0.3714], ["Si", 0.6994, 0.3996, 0.3737], ["Si", 0.7956, 0.1028, 0.3717], ["Si", 0.9009, 0.801, 0.3694], ["Si", 0.9993, 0.5011, 0.3702], ["C", 0.15, 0.05, 0.3335], ["C", 0.45, 0.15, 0.3335], ["C", 0.35, 0.45, 0.3335], ["C", 0.65, 0.55, 0.3335], ["C", 0.55, 0.85, 0.3335], ["C", 0.85, 0.95, 0.3335], ["C", 0.75, 0.25, 0.3335], ["C", 0.05, 0.35, 0.3335], ["C", 0.95, 0.65, 0.3335], ["C", 0.25, 0.75, 0.3335], ["Si", 0.0, 0.0, 0.2964], ["Si", 0.3, 0.1, 0.2964], ["Si", 0.2, 0.4, 0.2964], ["Si", 0.5, 0.5, 0.2964], ["Si", 0.4, 0.8, 0.2964], ["Si", 0.7, 0.9, 0.2964], ["Si", 0.6, 0.2, 0.2964], ["Si", 0.9, 0.3, 0.2964], ["Si", 0.8, 0.6, 0.2964], ["Si", 0.1, 0.7, 0.2964], ["C", 0.25, 0.25, 0.2594], ["C", 0.35, 0.95, 0.2594], ["C", 0.45, 0.65, 0.2594], ["C", 0.55, 0.35, 0.2594], ["C", 0.65, 0.05, 0.2594], ["C", 0.75, 0.75, 0.2594], ["C", 0.85, 0.45, 0.2594], ["C", 0.95, 0.15, 0.2594], ["C", 0.05, 0.85, 0.2594], ["C", 0.15, 0.55, 0.2594], ["Si", 0.1, 0.2, 0.2223], ["Si", 0.2, 0.9, 0.2223], ["Si", 0.3, 0.6, 0.2223], ["Si", 0.4, 0.3, 0.2223], ["Si", 0.5, 1.0, 0.2223], ["Si", 0.6, 0.7, 0.2223], ["Si", 0.7, 0.4, 0.2223], ["Si", 0.8, 0.1, 0.2223], ["Si", 0.9, 0.8, 0.2223], ["Si", 1.0, 0.5, 0.2223], ["C", 0.15, 0.05, 0.1853], ["C", 0.45, 0.15, 0.1853], ["C", 0.35, 0.45, 0.1853], ["C", 0.65, 0.55, 0.1853], ["C", 0.55, 0.85, 0.1853], ["C", 0.85, 0.95, 0.1853], ["C", 0.75, 0.25, 0.1853], ["C", 0.05, 0.35, 0.1853], ["C", 0.95, 0.65, 0.1853], ["C", 0.25, 0.75, 0.1853], ["Si", 0.0, 0.0, 0.1482], ["Si", 0.3, 0.1, 0.1482], ["Si", 0.2, 0.4, 0.1482], ["Si", 0.5, 0.5, 0.1482], ["Si", 0.4, 0.8, 0.1482], ["Si", 0.7, 0.9, 0.1482], ["Si", 0.6, 0.2, 0.1482], ["Si", 0.9, 0.3, 0.1482], ["Si", 0.8, 0.6, 0.1482], ["Si", 0.1, 0.7, 0.1482], ["C", 0.25, 0.25, 0.1112], ["C", 0.35, 0.95, 0.1112], ["C", 0.45, 0.65, 0.1112], ["C", 0.55, 0.35, 0.1112], ["C", 0.65, 0.05, 0.1112], ["C", 0.75, 0.75, 0.1112], ["C", 0.85, 0.45, 0.1112], ["C", 0.95, 0.15, 0.1112], ["C", 0.05, 0.85, 0.1112], ["C", 0.15, 0.55, 0.1112], ["Si", 0.0991, 0.2022, 0.0712], ["Si", 0.2, 0.9027, 0.0755], ["Si", 0.3013, 0.5931, 0.0735], ["Si", 0.398, 0.3001, 0.0716], ["Si", 0.501, 0.9991, 0.0762], ["Si", 0.5992, 0.6988, 0.075], ["Si", 0.6982, 0.4023, 0.0737], ["Si", 0.8046, 0.1026, 0.0735], ["Si", 0.8996, 0.8045, 0.0751], ["Si", 0.9976, 0.5005, 0.0739], ["C", 0.1564, 0.0508, 0.035], ["C", 0.4522, 0.1437, 0.0387], ["C", 0.3493, 0.4457, 0.0291], ["C", 0.6445, 0.5533, 0.0355], ["C", 0.5523, 0.8508, 0.0397], ["C", 0.856, 0.9542, 0.0354], ["C", 0.7537, 0.2526, 0.0365], ["C", 0.0428, 0.3546, 0.0319], ["C", 0.9459, 0.6546, 0.0393], ["C", 0.2472, 0.7481, 0.042], ["Si", 0.0159, 0.9832, 0.9971], ["Si", 0.3177, 0.0788, 0.9984], ["Si", 0.1827, 0.4196, 0.9918], ["Si", 0.5088, 0.5024, 0.9903], ["Si", 0.3966, 0.7966, 0.0087], ["Si", 0.6999, 0.9045, 0.0024], ["Si", 0.6032, 0.1884, 0.0043], ["Si", 0.8827, 0.3298, 0.995], ["Si", 0.7931, 0.6214, 0.0033], ["Si", 0.0993, 0.7027, 0.0054], ["Zr", 0.8952, 0.3205, 0.8158], ["O", 0.3132, 0.2714, 0.6558], ["O", 0.1724, 0.0063, 0.6259], ["O", 0.7231, 0.2144, 0.7835], ["Zr", 0.7725, 0.251, 0.553], ["O", 0.0455, 0.3994, 0.8594], ["Zr", 0.4112, 0.0935, 0.89], ["O", 0.2876, 0.663, 0.8831], ["O", 0.572, 0.2335, 0.8845], ["Zr", 0.1644, 0.3115, 0.7232], ["O", 0.5699, 0.5279, 0.934], ["O", 0.5461, 0.854, 0.4693], ["O", 0.067, 0.3563, 0.4686], ["O", 0.9674, 0.8478, 0.6482], ["O", 0.1445, 0.5758, 0.974], ["O", 0.0599, 0.7774, 0.7246], ["O", 0.7264, 0.415, 0.8466], ["Zr", 0.341, 0.5089, 0.6365], ["O", 0.2894, 0.9156, 0.7116], ["Zr", 0.449, 0.9819, 0.5673], ["O", 0.5673, 0.3277, 0.9751], ["O", 0.3112, 0.847, 0.5598], ["O", 0.5806, 0.4703, 0.7651], ["O", 0.6144, 0.8364, 0.5661], ["Zr", 0.1629, 0.2123, 0.6073], ["O", 0.5458, 0.486, 0.4993], ["O", 0.518, 0.0573, 0.7158], ["O", 0.7728, 0.0841, 0.5878], ["Zr", 0.0955, 0.9885, 0.693], ["O", 0.3465, 0.9237, 0.978], ["O", 0.2583, 0.7506, 0.468], ["O", 0.818, 0.6784, 0.5886], ["O", 0.9797, 0.8919, 0.5582], ["O", 0.2198, 0.1145, 0.8686], ["O", 0.9056, 0.9927, 0.7235], ["O", 0.3275, 0.4332, 0.4707], ["Zr", 0.8444, 0.7772, 0.7093], ["Zr", 0.8077, 0.8899, 0.6007], ["O", 0.1634, 0.3416, 0.9442], ["Zr", 0.645, 0.6254, 0.5516], ["O", 0.6995, 0.248, 0.6897], ["Zr", 0.727, 0.0782, 0.7337], ["Zr", 0.6931, 0.4708, 0.7039], ["O", 0.9803, 0.3071, 0.5857], ["O", 0.7535, 0.4471, 0.5701], ["O", 0.4388, 0.7526, 0.7517], ["O", 0.3613, 0.7063, 0.661], ["O", 0.9244, 0.1616, 0.8527], ["Zr", 0.508, 0.8438, 0.687], ["Zr", 0.2195, 0.5079, 0.847], ["O", 0.4364, 0.6684, 0.9759], ["Zr", 0.5154, 0.211, 0.657], ["O", 0.0168, 0.0748, 0.9527], ["Zr", 0.4737, 0.7074, 0.9008], ["Zr", 0.1281, 0.8227, 0.593], ["Zr", 0.9346, 0.5113, 0.607], ["O", 0.4798, 0.9067, 0.8967], ["Zr", 0.3537, 0.0687, 0.7619], ["O", 0.4685, 0.0016, 0.633], ["O", 0.0539, 0.8328, 0.9753], ["O", 0.9836, 0.6548, 0.4694], ["O", 0.1153, 0.6155, 0.6052], ["O", 0.3195, 0.153, 0.5578], ["O", 0.5577, 0.2512, 0.5901], ["O", 0.3825, 0.3937, 0.8449], ["O", 0.4655, 0.1032, 0.8175], ["O", 0.8351, 0.487, 0.9724], ["Zr", 0.2419, 0.6874, 0.7286], ["O", 0.857, 0.2673, 0.9432], ["O", 0.6907, 0.868, 0.7539], ["O", 0.3447, 0.1614, 0.9522], ["O", 0.2586, 0.3928, 0.5818], ["O", 0.2124, 0.5029, 0.6943], ["O", 0.8033, 0.6173, 0.7539], ["O", 0.0681, 0.2027, 0.6727], ["O", 0.7099, 0.9074, 0.6659], ["O", 0.4743, 0.5329, 0.5801], ["O", 0.5864, 0.6784, 0.8462], ["O", 0.2138, 0.5795, 0.7855], ["O", 0.8706, 0.5173, 0.6695], ["O", 0.7437, 0.7613, 0.9741], ["O", 0.1366, 0.0459, 0.468], ["O", 0.6014, 0.2131, 0.5056], ["O", 0.6381, 0.6714, 0.6904], ["O", 0.8456, 0.948, 0.4683], ["Zr", 0.6155, 0.6794, 0.7809], ["O", 0.6483, 0.0469, 0.9753], ["O", 0.5184, 0.4302, 0.6662], ["Zr", 0.6939, 0.3695, 0.9124], ["Zr", 0.5396, 0.311, 0.8125], ["O", 0.9995, 0.3527, 0.7586], ["O", 0.7381, 0.6437, 0.4912], ["O", 0.8453, 0.2479, 0.4893], ["Zr", 0.4281, 0.3443, 0.5451], ["Zr", 0.0653, 0.2017, 0.9014], ["O", 0.3666, 0.2707, 0.7528], ["O", 0.1561, 0.1078, 0.7503], ["O", 0.4084, 0.136, 0.4685]]}, "structure_after_r2scan": {"lattice_angstrom": [[8.708, 4.354, 0.0], [-4.354, 8.708, 0.0], [0.0, 0.0, 29.378]], "sites_fractional": [["Si", 0.9922, 0.9979, 0.4425], ["Si", 0.2761, 0.0918, 0.4395], ["Si", 0.1959, 0.397, 0.4384], ["Si", 0.4791, 0.4892, 0.4485], ["Si", 0.4025, 0.8011, 0.443], ["Si", 0.6995, 0.8986, 0.4437], ["Si", 0.5643, 0.19, 0.4508], ["Si", 0.9205, 0.303, 0.4461], ["Si", 0.8298, 0.6203, 0.4482], ["Si", 0.1162, 0.704, 0.4408], ["C", 0.2435, 0.2463, 0.4041], ["C", 0.3461, 0.946, 0.406], ["C", 0.4541, 0.6452, 0.4101], ["C", 0.5447, 0.3459, 0.4117], ["C", 0.644, 0.054, 0.4111], ["C", 0.7545, 0.7513, 0.4075], ["C", 0.8507, 0.454, 0.4123], ["C", 0.948, 0.1517, 0.4072], ["C", 0.0511, 0.8509, 0.4062], ["C", 0.1551, 0.5514, 0.4049], ["Si", 0.095, 0.1985, 0.3687], ["Si", 0.1985, 0.899, 0.3691], ["Si", 0.3043, 0.6001, 0.3697], ["Si", 0.3988, 0.2981, 0.3703], ["Si", 0.4983, 0.0006, 0.3709], ["Si", 0.6037, 0.6972, 0.3716], ["Si", 0.6991, 0.4, 0.3738], ["Si", 0.796, 0.1027, 0.3718], ["Si", 0.9009, 0.8008, 0.3698], ["Si", 0.9993, 0.5012, 0.3706], ["C", 0.15, 0.05, 0.3335], ["C", 0.45, 0.15, 0.3335], ["C", 0.35, 0.45, 0.3335], ["C", 0.65, 0.55, 0.3335], ["C", 0.55, 0.85, 0.3335], ["C", 0.85, 0.95, 0.3335], ["C", 0.75, 0.25, 0.3335], ["C", 0.05, 0.35, 0.3335], ["C", 0.95, 0.65, 0.3335], ["C", 0.25, 0.75, 0.3335], ["Si", 0.0, 0.0, 0.2964], ["Si", 0.3, 0.1, 0.2964], ["Si", 0.2, 0.4, 0.2964], ["Si", 0.5, 0.5, 0.2964], ["Si", 0.4, 0.8, 0.2964], ["Si", 0.7, 0.9, 0.2964], ["Si", 0.6, 0.2, 0.2964], ["Si", 0.9, 0.3, 0.2964], ["Si", 0.8, 0.6, 0.2964], ["Si", 0.1, 0.7, 0.2964], ["C", 0.25, 0.25, 0.2594], ["C", 0.35, 0.95, 0.2594], ["C", 0.45, 0.65, 0.2594], ["C", 0.55, 0.35, 0.2594], ["C", 0.65, 0.05, 0.2594], ["C", 0.75, 0.75, 0.2594], ["C", 0.85, 0.45, 0.2594], ["C", 0.95, 0.15, 0.2594], ["C", 0.05, 0.85, 0.2594], ["C", 0.15, 0.55, 0.2594], ["Si", 0.1, 0.2, 0.2223], ["Si", 0.2, 0.9, 0.2223], ["Si", 0.3, 0.6, 0.2223], ["Si", 0.4, 0.3, 0.2223], ["Si", 0.5, 1.0, 0.2223], ["Si", 0.6, 0.7, 0.2223], ["Si", 0.7, 0.4, 0.2223], ["Si", 0.8, 0.1, 0.2223], ["Si", 0.9, 0.8, 0.2223], ["Si", 1.0, 0.5, 0.2223], ["C", 0.15, 0.05, 0.1853], ["C", 0.45, 0.15, 0.1853], ["C", 0.35, 0.45, 0.1853], ["C", 0.65, 0.55, 0.1853], ["C", 0.55, 0.85, 0.1853], ["C", 0.85, 0.95, 0.1853], ["C", 0.75, 0.25, 0.1853], ["C", 0.05, 0.35, 0.1853], ["C", 0.95, 0.65, 0.1853], ["C", 0.25, 0.75, 0.1853], ["Si", 0.0, 0.0, 0.1482], ["Si", 0.3, 0.1, 0.1482], ["Si", 0.2, 0.4, 0.1482], ["Si", 0.5, 0.5, 0.1482], ["Si", 0.4, 0.8, 0.1482], ["Si", 0.7, 0.9, 0.1482], ["Si", 0.6, 0.2, 0.1482], ["Si", 0.9, 0.3, 0.1482], ["Si", 0.8, 0.6, 0.1482], ["Si", 0.1, 0.7, 0.1482], ["C", 0.25, 0.25, 0.1112], ["C", 0.35, 0.95, 0.1112], ["C", 0.45, 0.65, 0.1112], ["C", 0.55, 0.35, 0.1112], ["C", 0.65, 0.05, 0.1112], ["C", 0.75, 0.75, 0.1112], ["C", 0.85, 0.45, 0.1112], ["C", 0.95, 0.15, 0.1112], ["C", 0.05, 0.85, 0.1112], ["C", 0.15, 0.55, 0.1112], ["Si", 0.0996, 0.2013, 0.0713], ["Si", 0.2008, 0.9024, 0.075], ["Si", 0.3018, 0.5931, 0.0735], ["Si", 0.3987, 0.2995, 0.0716], ["Si", 0.5007, 0.9988, 0.0758], ["Si", 0.5993, 0.6986, 0.0749], ["Si", 0.6984, 0.402, 0.0737], ["Si", 0.8045, 0.1024, 0.0735], ["Si", 0.9001, 0.8043, 0.075], ["Si", 0.9976, 0.5001, 0.0743], ["C", 0.1575, 0.0512, 0.0344], ["C", 0.4523, 0.1438, 0.0383], ["C", 0.3512, 0.4457, 0.0298], ["C", 0.6457, 0.5531, 0.036], ["C", 0.5525, 0.8497, 0.0396], ["C", 0.8564, 0.9541, 0.0356], ["C", 0.7537, 0.2524, 0.0367], ["C", 0.0431, 0.3542, 0.0334], ["C", 0.947, 0.6538, 0.0397], ["C", 0.2484, 0.747, 0.0419], ["Si", 0.0163, 0.9821, 0.9972], ["Si", 0.3203, 0.0783, 0.9971], ["Si", 0.1848, 0.4179, 0.9943], ["Si", 0.5119, 0.5027, 0.9904], ["Si", 0.3977, 0.7941, 0.0081], ["Si", 0.7005, 0.9039, 0.0029], ["Si", 0.6034, 0.1885, 0.0041], ["Si", 0.8847, 0.3286, 0.9963], ["Si", 0.7946, 0.6208, 0.004], ["Si", 0.1003, 0.7005, 0.0057], ["Zr", 0.9189, 0.3144, 0.8151], ["O", 0.3038, 0.2903, 0.6478], ["O", 0.1813, 0.0066, 0.6256], ["O", 0.7479, 0.2185, 0.7799], ["Zr", 0.7678, 0.24, 0.5526], ["O", 0.0519, 0.3967, 0.8638], ["Zr", 0.4176, 0.0931, 0.8867], ["O", 0.301, 0.6163, 0.8824], ["O", 0.5705, 0.2476, 0.8835], ["Zr", 0.1816, 0.3081, 0.7172], ["O", 0.5796, 0.5297, 0.9343], ["O", 0.5475, 0.8545, 0.4705], ["O", 0.0658, 0.3559, 0.469], ["O", 0.9753, 0.8504, 0.6461], ["O", 0.144, 0.5714, 0.9752], ["O", 0.0678, 0.7804, 0.7214], ["O", 0.7478, 0.4088, 0.8469], ["Zr", 0.3263, 0.5143, 0.6305], ["O", 0.2981, 0.9125, 0.7108], ["Zr", 0.4812, 0.996, 0.5678], ["O", 0.5695, 0.3285, 0.9747], ["O", 0.3285, 0.8651, 0.5594], ["O", 0.5974, 0.4669, 0.7626], ["O", 0.6081, 0.8106, 0.5767], ["Zr", 0.1641, 0.2076, 0.6019], ["O", 0.5441, 0.4929, 0.4989], ["O", 0.533, 0.0367, 0.7155], ["O", 0.724, 0.0474, 0.5704], ["Zr", 0.1033, 0.9876, 0.6912], ["O", 0.3482, 0.9217, 0.9783], ["O", 0.2579, 0.7502, 0.4687], ["O", 0.8323, 0.6729, 0.5859], ["O", 0.9912, 0.9, 0.5585], ["O", 0.2278, 0.1205, 0.8674], ["O", 0.918, 0.9992, 0.7223], ["O", 0.3281, 0.4314, 0.4706], ["Zr", 0.8565, 0.7821, 0.7076], ["Zr", 0.8157, 0.8798, 0.5982], ["O", 0.1687, 0.3279, 0.9494], ["Zr", 0.6457, 0.616, 0.5523], ["O", 0.6966, 0.2467, 0.6882], ["Zr", 0.7363, 0.0754, 0.7304], ["Zr", 0.6971, 0.4725, 0.6984], ["O", 0.9699, 0.2862, 0.5831], ["O", 0.7529, 0.4394, 0.5702], ["O", 0.4633, 0.7462, 0.7439], ["O", 0.3644, 0.711, 0.6548], ["O", 0.9366, 0.1576, 0.8527], ["Zr", 0.5191, 0.8398, 0.6786], ["Zr", 0.2197, 0.4941, 0.8356], ["O", 0.4373, 0.666, 0.9749], ["Zr", 0.5038, 0.2196, 0.6618], ["O", 0.0163, 0.0702, 0.9519], ["Zr", 0.474, 0.6966, 0.8979], ["Zr", 0.1478, 0.8269, 0.5904], ["Zr", 0.9424, 0.5014, 0.602], ["O", 0.4657, 0.8982, 0.8925], ["Zr", 0.366, 0.0634, 0.7581], ["O", 0.4714, 0.0116, 0.6336], ["O", 0.0549, 0.831, 0.9761], ["O", 0.9841, 0.6554, 0.47], ["O", 0.1274, 0.6162, 0.6055], ["O", 0.3251, 0.1507, 0.5575], ["O", 0.5539, 0.2468, 0.5909], ["O", 0.3809, 0.3811, 0.8239], ["O", 0.4791, 0.1114, 0.8136], ["O", 0.8369, 0.4857, 0.9733], ["Zr", 0.2543, 0.695, 0.726], ["O", 0.8605, 0.2658, 0.9444], ["O", 0.7178, 0.863, 0.7556], ["O", 0.356, 0.1537, 0.9498], ["O", 0.2436, 0.3932, 0.574], ["O", 0.2261, 0.5072, 0.6955], ["O", 0.8126, 0.6099, 0.7473], ["O", 0.0711, 0.2029, 0.6706], ["O", 0.7249, 0.9202, 0.6643], ["O", 0.4714, 0.5227, 0.5797], ["O", 0.5901, 0.6669, 0.8437], ["O", 0.2226, 0.6317, 0.788], ["O", 0.8819, 0.4869, 0.6634], ["O", 0.7454, 0.7607, 0.9751], ["O", 0.1371, 0.0465, 0.4685], ["O", 0.5986, 0.2219, 0.5047], ["O", 0.6604, 0.6763, 0.6813], ["O", 0.8467, 0.9481, 0.4685], ["Zr", 0.6302, 0.6776, 0.7783], ["O", 0.6498, 0.0459, 0.9758], ["O", 0.5166, 0.4356, 0.6653], ["Zr", 0.7044, 0.3735, 0.9133], ["Zr", 0.5695, 0.3127, 0.8124], ["O", 0.0733, 0.3695, 0.7718], ["O", 0.7416, 0.6451, 0.493], ["O", 0.8429, 0.2483, 0.4899], ["Zr", 0.4262, 0.3409, 0.5436], ["Zr", 0.0736, 0.2012, 0.9029], ["O", 0.3888, 0.2493, 0.7301], ["O", 0.1693, 0.1099, 0.7483], ["O", 0.4091, 0.1367, 0.4686]]}, "definitions": "The barrier for holes is the channel's valence edge less the insulator's, and that for electrons is the insulator's conduction edge less the channel's. By our own rule, the glass's valence edge passes over one filled level for every 20 anions, which in oxides usually puts it 0.2 to 0.7 eV under the highest, and with nitrogen can put it further. Its conduction edge passes over up to as many empty levels that are spread over fewer than ten atoms.", "run_times": ["r²SCAN and HSE06 on the channel's crystal in our DFT code (8 atoms): 9 s on 16 vCPUs (AMD EPYC).", "melt, quench and vibrations of the glass with PET-MAD, 6 runs (99 atoms): 888 to 1,535 s each on 4 vCPUs (AMD EPYC, Intel Xeon).", "r²SCAN relaxation of the glass in our DFT code, 6 runs (99 atoms): 70 to 394 s each on 16 vCPUs (AMD EPYC, Intel Xeon).", "levels of the glass in our DFT code, once with HSE06 and twice with dielectric-dependent PBE0, 6 runs (99 atoms): 195 to 486 s each on 16 vCPUs (AMD EPYC, Intel Xeon).", "melt and quench of the insulator on the channel with PET-MAD, 10 runs (228 atoms): 1,107 to 1,893 s each on 16 vCPUs (AMD EPYC).", "r²SCAN relaxation of the stack in our DFT code, 10 runs (228 atoms): 96 to 361 s each on 16 vCPUs (AMD EPYC, Intel Xeon)."]}